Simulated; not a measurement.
{"formula": "CrSbTe4", "space_group": "C2/m", "property": "one free layer's structure and bands, and the energy to peel it off the crystal", "method": {"name": "r²SCAN+rVV10", "program": "dft", "known_error": "Layers with moments or a Hubbard U are all but untested against measurement, and in our tests of r²SCAN+rVV10 on others its exfoliation energies lay within the wide scatter of measurements for three crystals and 35% under the one measurement for a fourth, and of gapless layers only graphene has been compared, whose work function it put 0.3 eV too low."}, "notes": ["Energies are for each Å² that the layer has in the crystal.", "The layer's values leave out spin–orbit coupling.", "The free layer keeps the order of spins that it has within the crystal, though the crystal as a whole is antiferromagnetic, and no other was tried.", "r²SCAN can give a metal moments that the real one lacks, so the layer's may be false, and so may the bands that it has with them.", "The shortest contact between the crystal's layers is Te–Te.", "The layer was relaxed with about 14 Å of vacuum between its images, keeping its symmetry, and wasn't tested for distortions or unstable vibrations. Its cell is converged to about 0.3% by its stress, with any steps made between relaxations in fixed cells.", "The space group and the ground state are the bulk crystal's, as are the sizes of the errors in the later notes, though their warnings about the method hold for the layer too.", "The remaining notes are on the crystal's structure and ground state.", "r²SCAN+rVV10 can give a metal moments that are too large, or that the real one lacks, and can choose the wrong order."], "caution": "Some of these results are doubtful; see the notes after them.", "values": {"exfoliation_energy_meV_per_Å2": 20.4, "exfoliation_energy_meV_per_atom": 100, "exfoliation_energy_without_relaxing_the_layer_meV_per_Å2": 26.3, "exfoliation_energy_from_a_better_stacking_meV_per_Å2": 21.6, "layer_band_gap_eV": 0.0, "layer_states_at_fermi_level_per_eV_per_atom": 0.26, "layer_work_function_eV": 5.28, "layer_magnetic_order": "ferromagnetic", "layer_net_moment_μB_per_formula_unit": 2.47, "layer_thickness_between_outermost_nuclei_Å": 3.41, "layer_strain_when_freed_percent": {"least": -4.0, "greatest": -3.2}, "layer_spacing_in_the_crystal_Å": 5.91, "shortest_contact_between_layers_Å": 3.42}, "structure": {"free_layer": {"layer_group_in_its_standard_setting": "p2/m11", "cell": {"a": 3.873, "b": 7.031, "gamma": 90.0}, "columns": ["element", "x", "y", "height_Å", "moment_within_its_sphere_μB"], "atoms": [["Cr", 0.0, 0.0, 0.0, 2.96], ["Sb", 0.5, 0.5, 0.0, 0.02], ["Te", 0.0, 0.7008, -1.707, -0.06], ["Te", 0.5, 0.1535, -1.605, -0.16], ["Te", 0.5, 0.8465, 1.605, -0.16], ["Te", 0.0, 0.2992, 1.707, -0.06]], "relaxed_in": "r²SCAN+rVV10"}, "bulk_crystal": {"cell": {"a": 13.633, "b": 4.036, "c": 7.264, "beta": 119.93}, "sites": [["Cr", "2a", 0, 0, 0], ["Sb", "2d", 0, 0.5, 0.5], ["Te", "4i", 0.1409, 0, 0.8303], ["Te", "4i", 0.3727, 0, 0.7314]], "relaxed_in": "r²SCAN+rVV10", "starting_structure": "a calculated one from the Alexandria database"}}, "ground_state": {"method": "r²SCAN+rVV10", "program": "dft", "energy_above_hull_meV_per_atom": 41, "magnetic_order": "antiferromagnetic"}, "notes_on_the_results": {"notes": ["By an estimate from runs of rigid layers, the crystal would gain 1.2 meV/Å² by sliding its layers to another stacking.", "The layer's energy falls unusually far as it relaxes. That may mean that its electrons have settled in another state than the crystal's, and then its values are false."]}, "run_times": {"this_property": ["r²SCAN+rVV10 single point, 11 runs (spin-polarised): from 15 s (6 atoms, 112 k-points, cell with vacuum) to 3.0 min (12 atoms, 672 k-points) on 16 vCPUs (AMD EPYC), summing to 16 min.", "r²SCAN+rVV10 relaxation in a fixed cell, 6 runs (6 atoms, 112 k-points, spin-polarised, cell with vacuum): from 19 s (4 steps) to 24 s (5 steps) on 16 vCPUs (AMD EPYC), summing to 2.2 min.", "r²SCAN+rVV10 single point with band energies (6 atoms, 112 k-points, bands at 148 k-points, spin-polarised, cell with vacuum): 29 s on 16 vCPUs (AMD EPYC).", "Together these used 5.1 vCPU-hours."]}}